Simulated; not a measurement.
{"formula": "Cs2NiPd3F12", "space_group": "C2/m", "property": "orbital make-up of the electronic states", "method": {"name": "r²SCAN+U (U = 2.4 eV on Ni), with Löwdin's projections of the states", "program": "our DFT code", "known_error": "In our tests on eleven compounds of Cr to Ni, VASP's U, which acts on other orbitals than our DFT code's, gave the d states 1 to 9 points more of the valence edge, in one made the lowest empty state another band's, and moved the d states' centre up by up to 0.4 eV and the anion's p down by up to 0.6 in the five where those were compared, while another choice of orbitals often changes a share by 10 to 60% of itself."}, "notes": ["Our DFT code projects the states on free atoms' orbitals, made orthogonal by Löwdin's method, and our own script averages over energy, so counts and shares are approximate.", "A shell's centre is the mean energy of the middle 80% of its filled states, over all its element's atoms, and its marks are the means around their 10% and 90% points. Its count includes its share of the bonds, so a formally empty shell has one too.", "What a shell has below the lowest energy that is counted, as in the 2s bands of N, O and F, is left out, so its count can be short.", "Energies are from the valence-band top, and states are counted down to −12 eV, or −17 for Cs 5p. A shell may have gaps between its marks, so its centre is a mean and needn't be a level. Weight in a distant band can pull a mark far out, and the centre too.", "The U lowers the filled states of the shell that it acts on and raises the empty ones, so these figures depend on its size.", "The shares of the highest filled and the lowest empty state are means over any states that are degenerate with them. Those within 0.3 eV can differ, since a flatter band nearby can outweigh that state.", "The rest of the states lies in shells that aren't named, such as most elements' outer s, or in no orbital, as between the atoms. Most metals' empty p shells aren't projected on, so their neighbours' counts and shares take in part of that weight.", "The empty d shell of Cs isn't projected on, so the other atoms' shares take in part of that weight.", "These states are calculated without spin–orbit coupling, which would split Cs 5p.", "The remaining notes are on the crystal's structure and ground state.", "r²SCAN+U can choose the wrong magnetic order, or give one to a crystal that really has none."], "caution": "The crystal's structure or ground state is in some doubt; see the notes after the results.", "values": {"filled_shells": {"Cs 5p": {"electrons_per_atom": 6.0, "centre_eV": -6.98, "lower_mark_eV": -7.2, "upper_mark_eV": -6.2}, "Ni 3d": {"electrons_per_atom": 8.1, "centre_eV": -2.91, "lower_mark_eV": -5.9, "upper_mark_eV": -1.4}, "Pd 4d": {"electrons_per_atom": 8.0, "centre_eV": -2.83, "lower_mark_eV": -6.3, "upper_mark_eV": -0.8}, "F 2p": {"electrons_per_atom": 5.6, "centre_eV": -4.29, "lower_mark_eV": -6.4, "upper_mark_eV": -2.1}}, "shares_within_0.3_eV_of_the_valence_band_top_percent": {"Pd 4d": 55, "F 2p": 39, "Ni 3d": 1, "the rest": 5}, "shares_within_0.3_eV_of_the_conduction_band_bottom_percent": {"Pd 4d": 58, "F 2p": 35, "Ni 3d": 2, "the rest": 5}, "shares_of_the_highest_filled_state_percent": {"Pd 4d": 53, "F 2p": 43, "the rest": 4}, "shares_of_the_lowest_empty_state_percent": {"Pd 4d": 61, "F 2p": 33, "Ni 3d": 1, "the rest": 6}}, "structure": {"cell": {"a": 12.679, "b": 7.924, "c": 7.316, "beta": 124.9}, "sites": [["Cs", "4i", 0.3727, 0, 0.6403], ["Ni", "2a", 0, 0, 0], ["Pd", "2c", 0, 0, 0.5], ["Pd", "4e", 0.25, 0.25, 0], ["F", "4i", 0.0841, 0, 0.3212], ["F", "4i", 0.3251, 0, 0.055], ["F", "8j", 0.1188, 0.1909, 0.0526], ["F", "8j", 0.1316, 0.2081, 0.6769]], "relaxed_in": "r²SCAN+U (U = 2.4 eV on Ni)", "starting_structure": "a calculated one from the Alexandria database"}, "ground_state": {"method": "r²SCAN+U", "program": "our DFT code", "energy_above_hull_meV_per_atom": 22, "magnetic_order": "antiferromagnetic", "kind_of_order_is_decided_in_this_method": false}, "notes_on_the_results": {"notes": ["The highest energy at which Cs 5p holds most of the states is −6.79 eV, with no empty range between that and the next filled states.", "The remaining notes are on the crystal's structure and ground state.", "The crystal's relaxation began in space group R-3m with 18 atoms in the primitive cell, and didn't keep that symmetry.", "The magnetic order is undecided, since the lowest states are too close to rank with confidence.", "Against the structure on which the magnetic orders were first compared, the lowest one's relaxation strains the crystal by up to 4.4% and shifts atoms by up to 0.16 Å.", "The crystal has moments on Pd, which has no U, and in our tests on such compounds the gap in r²SCAN+U was typically a third of HSE06's."]}, "run_times": {"this_property": ["Our DFT code, r²SCAN+U single point with density of states (36 atoms, 48 k-points, 336-point k-mesh for the density of states, spin-polarised): 8.1 min on 16 vCPUs (Intel Xeon)."]}}